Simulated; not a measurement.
{"formula": "Ba4AlBi8", "space_group": "Pmm2", "property": "plasma frequency and Fermi velocity", "method": {"name": "r²SCAN+rVV10", "program": "The DFT code and BoltzTraP2 26.3.1", "known_error": "In our tests on 28 metals, its plasma frequencies missed the measured ones by 13% in the median and were mostly too high, most of all in the magnets Fe and FeSn, at 1.7 and 2.6 times the measured."}, "notes": ["BoltzTraP2 interpolated the bands from 3860 irreducible k-points. The sums over the Fermi surface are at 300 K, without spin–orbit coupling. The plasma frequency is Drude's, unscreened. All electrons are taken to have one mean free path λ, which isn't calculated. Correlations that make electrons heavier are left out."], "values": {"plasma_frequency_eV": 3.14, "rms_fermi_velocity_1e5_m_per_s": 5.1, "resistivity_times_mean_free_path_1e-16_ohm_m2": 30.2, "lowest_plasma_frequency_eV": 1.66, "highest_plasma_frequency_eV": 3.77, "resistivity_times_mean_free_path_along_best_axis_1e-16_ohm_m2": 23.2, "resistivity_times_mean_free_path_along_worst_axis_1e-16_ohm_m2": 62.1}, "structure": {"cell": {"a": 4.783, "b": 5.146, "c": 18.741}, "sites": [["Ba", "1a", 0, 0, 0], ["Ba", "1b", 0, 0.5, 0.4829], ["Ba", "1c", 0.5, 0, 0.1981], ["Ba", "1d", 0.5, 0.5, 0.6952], ["Al", "1a", 0, 0, 0.7729], ["Bi", "1a", 0, 0, 0.3492], ["Bi", "1a", 0, 0, 0.6241], ["Bi", "1b", 0, 0.5, 0.1584], ["Bi", "1b", 0, 0.5, 0.851], ["Bi", "1c", 0.5, 0, 0.5049], ["Bi", "1c", 0.5, 0, 0.8526], ["Bi", "1d", 0.5, 0.5, 0.0483], ["Bi", "1d", 0.5, 0.5, 0.3343]], "relaxed_in": "r²SCAN+rVV10", "starting_structure": "a calculated one from the Alexandria database"}, "ground_state": {"method": "r²SCAN+rVV10", "program": "dft", "energy_above_hull_meV_per_atom": 61, "magnetic_order": "none"}, "notes_on_the_results": {"notes": ["The plasma frequency is 3.77 eV along b, 3.54 along a and 1.66 along c, with a root mean square of 3.14. On their own k-mesh, these sums have 0.51 states per eV and atom at the Fermi level.", "The resistivity times λ is 23.2 × 10⁻¹⁶ Ω m² along b, 24.9 along a and 62.1 along c, with a harmonic mean of 30.2."]}, "run_times": {"this_property": ["r²SCAN+rVV10 single point with band energies, 13 runs (13 atoms, 112 k-points): from 19 s (bands at 42 k-points) to 2.8 min (bands at 1,452 k-points) on 16 vCPUs, summing to 19 min.", "BoltzTraP2, band interpolation and Boltzmann transport, 5 runs (13 atoms, 8 bands): from 3 s (42 irreducible k-points) to 13 s (1,452 irreducible k-points) on 4 vCPUs, summing to 31 s.", "BoltzTraP2, band interpolation and Boltzmann transport (13 atoms, 8 bands, 3,860 irreducible k-points): 48 s on 32 vCPUs (AMD EPYC).", "Together these used 5.5 vCPU-hours."]}}